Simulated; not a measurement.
{"formula": "C7H8AuBrN2", "space_group": "P-1", "property": "spin–orbit splittings at the band edges", "method": {"name": "r²SCAN with spin–orbit coupling", "program": "dft", "known_error": "In our tests on 11 semiconductors with no atom heavier than tellurium, r²SCAN's split-off energies were typically 5% under the measured ones (in Carrier and Wei, arXiv:cond-mat/0403409), while its gaps are usually too narrow, and its spin splittings have had only one test against measurement (Sakano et al., arXiv:1205.3005)."}, "notes": ["The bands, and so the gap, were made self-consistent with spin–orbit coupling, with no atom moved.", "The crystal has an inversion, which with time reversal keeps every level twofold, so no band's spins are split.", "Coordinates of k are in the reciprocal axes of the conventional cell.", "The remaining notes are on the crystal's structure and ground state.", "In a crystal of molecules, the gap in r²SCAN+rVV10 was typically 35 to 45% narrower than by G₀W₀ in our tests.", "With spin–orbit coupling a gap in r²SCAN+rVV10 is usually too narrow, so it needn't be nearer the real one than the gap without."], "values": {"r²SCAN_gap_without_the_coupling_eV": 3.5, "r²SCAN_gap_with_the_coupling_eV": 3.32, "valence_top_at": "Γ", "conduction_bottom_at": "zone-boundary point k = (0, 0, 0.5)", "valence_spin_splitting_meV": 0, "valence_spin_splitting_coefficient_α_eV_Å": 0, "conduction_spin_splitting_meV": 0, "conduction_spin_splitting_coefficient_α_eV_Å": 0}, "structure": {"cell": {"a": 7.273, "b": 7.769, "c": 8.986, "alpha": 100.23, "beta": 104.01, "gamma": 115.12}, "sites": [["N", "2i", 0.0138, 0.125, 0.3716], ["N", "2i", 0.1824, 0.0268, 0.2426], ["H", "2i", 0.0888, 0.6672, 0.5742], ["H", "2i", 0.093, 0.1962, 0.9679], ["H", "2i", 0.1603, 0.8549, 0.4781], ["H", "2i", 0.1139, 0.3419, 0.5899], ["H", "2i", 0.282, 0.8769, 0.0947], ["H", "2i", 0.3108, 0.0682, 0.8029], ["H", "2i", 0.307, 0.5466, 0.9112], ["H", "2i", 0.457, 0.9932, 0.2984], ["Au", "2i", 0.4937, 0.325, 0.5657], ["C", "2i", 0.0335, 0.7566, 0.5153], ["C", "2i", 0.0346, 0.0836, 0.853], ["C", "2i", 0.1405, 0.0207, 0.7713], ["C", "2i", 0.2142, 0.1558, 0.3817], ["C", "2i", 0.3569, 0.0134, 0.1978], ["C", "2i", 0.4032, 0.6698, 0.877], ["C", "2i", 0.4883, 0.1878, 0.1579], ["Br", "2i", 0.1673, 0.5107, 0.2036]], "relaxed_in": "r²SCAN+rVV10", "starting_structure": "a measured one from the Crystallography Open Database"}, "ground_state": {"method": "r²SCAN+rVV10", "program": "dft", "energy_above_hull_meV_per_atom": 343, "magnetic_order": "none"}, "notes_on_the_results": {"notes": ["Without the coupling, neither edge is a threefold level that lies clear of the other bands, so no split-off energy is given."]}, "run_times": {"this_property": ["r²SCAN single point, 2 runs (38 atoms): 7 s (100 k-points) and 8 s (36 k-points) on 16 vCPUs (AMD EPYC).", "r²SCAN single point with band energies, 3 runs (38 atoms, 36 k-points): from 8 s (bands at 51 k-points) to 18 s (bands at 15 k-points) on 16 vCPUs, summing to 37 s.", "r²SCAN+SOC single point with band energies (38 atoms, 36 k-points, with a search for the band edges over many further k-points): 16 s on 16 vCPUs (AMD EPYC).", "Together these used 18 vCPU-minutes."]}}